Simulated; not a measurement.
{"formula": "Zr3TiRu4", "space_group": "Pmmm", "property": "electric field gradients and quadrupole couplings", "method": {"name": "r²SCAN", "program": "dft", "known_error": "In our tests on 74 crystals, 83 quadrupole couplings of various elements lay typically 10% from the measured ones, and within 25% four times in five, though small ones can be far off."}, "notes": ["The gradients are for atoms at rest. Vzz is the tensor's principal value of largest size. A coupling is the size of eQVzz/h, for the isotope's tabulated quadrupole moment Q (Stone, IAEA, INDC(NDS)-0833, 2021). A site's number counts its element's sites in the structure's order."], "caution": "Some of these results are doubtful; see the notes after them.", "structure": {"cell": {"a": 3.218, "b": 4.548, "c": 9.087}, "sites": [["Zr", "1a", 0, 0, 0], ["Zr", "2r", 0, 0.5, 0.2563], ["Ti", "1c", 0, 0, 0.5], ["Ru", "1f", 0.5, 0.5, 0], ["Ru", "1h", 0.5, 0.5, 0.5], ["Ru", "2s", 0.5, 0, 0.2595]], "relaxed_in": "r²SCAN", "starting_structure": "a calculated one from the Alexandria database"}, "values": {"sites": {"Zr1": {"Vzz_1e21_V_per_m2": 0.7, "asymmetry": 0.05, "isotope": "91Zr", "quadrupole_coupling_size_MHz": 2.99, "highest_NQR_line_MHz": 0.897}, "Zr2": {"Vzz_1e21_V_per_m2": 0.51, "asymmetry": 0.44, "isotope": "91Zr", "quadrupole_coupling_size_MHz": 2.16, "highest_NQR_line_MHz": 0.625}, "Ti": {"Vzz_1e21_V_per_m2": -0.68, "asymmetry": 0.31, "Vzz_axis": "along c", "isotope": "49Ti", "quadrupole_coupling_size_MHz": 4.03, "highest_NQR_line_MHz": 0.856}, "Ru1": {"Vzz_1e21_V_per_m2": 1.57, "asymmetry": 0.86, "isotope": "101Ru", "quadrupole_coupling_size_MHz": 17.5, "highest_NQR_line_MHz": 4.73}, "Ru2": {"Vzz_1e21_V_per_m2": -3.65, "asymmetry": 0.1, "isotope": "101Ru", "quadrupole_coupling_size_MHz": 40.6, "highest_NQR_line_MHz": 12.2}, "Ru3": {"Vzz_1e21_V_per_m2": 1.01, "asymmetry": 0.84, "isotope": "101Ru", "quadrupole_coupling_size_MHz": 11.2, "highest_NQR_line_MHz": 3.05}}}, "ground_state": {"method": "r²SCAN", "program": "dft", "energy_above_hull_meV_per_atom": 32, "magnetic_order": "none"}, "notes_on_the_results": {"notes": ["At Ti, a coarser mesh of k-points changes the gradient by 5%.", "At Zr1, Zr2, Ru1, Ru2 and Ru3, a coarser mesh of k-points may change the gradient by up to a quarter, or by 0.04 × 10²¹ V/m² where it is small.", "Where the asymmetry is near 1, Vzz's sign and axis say little."]}, "run_times": {"this_property": ["r²SCAN single point with electric field gradients, 2 runs (8 atoms): 13 s (1,400 k-points) and 27 s (2,964 k-points) on 16 vCPUs (AMD EPYC)."]}}